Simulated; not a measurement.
{"formula": "Fe3Al2Si3", "space_group": "P-1", "property": "point defect", "of": {"defect": "Si vacancy", "site": ["Si", "2i", 0.2752, 0.0411, 0.5322]}, "method": {"name": "r²SCAN supercell at one k-point, searched from several starting structures in PBEsol, corrected for its size, and set against HSE06's band edges", "program": "VASP 6.6.1, with our DFT code for the band edges and the permittivity, and pydefect 0.10.1 for the correction", "known_error": "Seven anion vacancies' levels were 0.6 eV from measured ones on average; formation energies were 0.5 eV off for Schottky and Frenkel pairs, nearly all in halides, and a like calculation of neutral oxygen vacancies was 0.8 eV off."}, "notes": ["Charges from +4 to −4 were calculated, in a supercell of 80 atoms whose images lie 9.9 Å apart. There, at one mean-value k-point, away from Γ, VASP relaxed 14 defect structures with PBEsol, and then, with r²SCAN, the best at each charge that the defect held. A relaxation stops, often at its first step in the second functional, once it is predicted to gain under 4 meV more in the first or 8 meV in the second, and that gain is counted. One that runs out of steps may have up to 50 meV left. The size correction (after Kumagai and Oba) uses a static permittivity of 37 to 49 by axis, from our DFT code's perturbation theory with r²SCAN. That functional gives this crystal a direct gap of only 0.43 eV, so the permittivity is a rough one, from a coarse k-mesh that avoids the points of high symmetry. Of three sites it is on the one that is lowest at a charge of +4, by 1.07 and 1.37 eV in PBEsol. Its other charges were started only there, and on another site its levels may differ.", "HSE06 may make the gap of a non-magnetic compound of Fe far too wide, as it does pyrite's by over 1 eV, so levels may lie nearer one edge or both than is given. The edges' error also passes into the formation energies of charged states, and of those with a shallow or localised carrier.", "The remaining notes are on the crystal's structure and ground state.", "In an intermetallic compound, boride, carbide or silicide of a transition metal, the gap in r²SCAN can be too wide as well as too narrow."], "caution": "Some of these results are doubtful; see the notes after them.", "structure": {"cell": {"a": 4.561, "b": 6.27, "c": 7.392, "alpha": 101.84, "beta": 106.79, "gamma": 100.59}, "sites": [["Fe", "2i", 0.0392, 0.2913, 0.4143], ["Fe", "2i", 0.1345, 0.3181, 0.0569], ["Fe", "2i", 0.3645, 0.028, 0.2328], ["Al", "2i", 0.0505, 0.6443, 0.272], ["Al", "2i", 0.4135, 0.6749, 0.0511], ["Si", "2i", 0.1802, 0.9771, 0.8876], ["Si", "2i", 0.2752, 0.0411, 0.5322], ["Si", "2i", 0.4582, 0.587, 0.6521]], "relaxed_in": "r²SCAN", "starting_structure": "a measured one from the Crystallography Open Database"}, "values": {"host_band_gap_eV": 1.0, "stable_charges": [-3, -4], "further_charges_may_be_stable": true, "transition_levels": [{"charges": "-3/-4", "above_valence_band_eV": null, "below_conduction_band_eV": null}], "formation_energy_with_fermi_level_at_valence_band_top_eV": {"-3": null, "-4": 2.97}, "formation_energy_with_fermi_level_in_mid_gap_eV": 0.97, "growth_for_these_energies": {"favours_the_defect": "most", "chemical_potentials_from_elements_at_0_K_eV": {"Si": -0.34}, "in_equilibrium_with": ["solid FeAl₂ (structure by analogy)", "solid Fe₆AlSi₅ (structure by analogy)"]}, "opposite_growth": {"chemical_potentials_from_elements_at_0_K_eV": {"Si": -0.17}, "in_equilibrium_with": ["solid FeSi₂ from the Materials Project", "solid Fe₃Al₉Si (structure by analogy)"], "adds_to_formation_energy_eV": 0.17}}, "ground_state": {"method": "r²SCAN", "program": "our DFT code", "energy_above_hull_meV_per_atom": 0, "magnetic_order": "none"}, "notes_on_the_results": {"notes": ["Aligned by the mean electrostatic potential, HSE06's valence-band top lies 0.25 eV below r²SCAN's, and its conduction-band bottom 0.35 eV above r²SCAN's, whose gap is 0.40 eV with the supercell's settings. Unless it is said below, a deep level stays put while those edges move, so its depth changes by that edge's shift.", "The level (−3/−4) isn't settled: at a charge of −3, not every starting structure settled in the search for a distortion that traps its hole. It isn't known whether the defect can turn positive.", "At a charge of −4, its 4 nearest Fe (at first 2.20 to 2.47 Å away) move about 0.1 Å outwards, its 2 nearest Si (at first 2.35 Å away) move about 0.35 Å inwards, and its nearest Al (at first 2.63 Å away) moves about 0.2 Å inwards.", "These further numbers aren't settled. A state at a charge of −3 isn't counted, since a carrier might trap itself more deeply. If it is counted, then by r²SCAN's own states, at −3 and −4, (−3/−4) lies 0.44 eV below the conduction-band bottom. The formation energy in mid-gap is then 0.91 eV, under the conditions of growth that favour the defect most.", "Whether a charge more positive than −3 is stable isn't known, since that turns on an energy that this method can't give.", "These numbers aren't settled, and are only for information. With the Fermi level at the valence-band top, the formation energy came out at 2.84 eV or less at a charge of 0, 2.84 eV or less at −1, 2.86 eV or less at −2 and 2.90 eV or less at −3. A bound isn't a run's energy, but that of the next charge with a weakly bound carrier added.", "With the Fermi level less than 0.26 eV below the conduction-band bottom its energy is below zero, so it would form until it had pushed the Fermi level back."]}, "run_times": {"this_property": ["Our DFT code, r²SCAN single point (16 atoms, 60 k-points): 6 s on 4 vCPUs (AMD EPYC).", "Our DFT code, HSE06 single point with band energies (16 atoms, 96 k-points, bands at 4 k-points): 4.7 min on 16 vCPUs (Intel Xeon).", "Our DFT code, r²SCAN single point with band energies (16 atoms, 112 k-points, bands at 4 k-points): 5 s on 16 vCPUs (AMD EPYC).", "Our DFT code, r²SCAN DFPT permittivity and Born charges with their ground state (16 atoms, 45 k-points): 81 s on 16 vCPUs (AMD EPYC).", "Our DFT code, r²SCAN DFPT Γ-point phonons with their ground state (16 atoms, 45 k-points): 42 s on 16 vCPUs (Intel Xeon).", "pydefect, finite-size charge corrections, 14 runs: 1 to 2 s each on 4 vCPUs (AMD EPYC), summing to 27 s.", "Its runs, timed or not, include those on the perfect crystal, and any on an element, but not those behind its hull of competing phases."]}}